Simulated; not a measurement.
{"formula": "Cs3Hf2P5S18", "space_group": "Cc", "property": "relaxed structure and formation energy", "method": {"name": "r²SCAN+rVV10", "program": "dft"}, "notes": ["The values with spin–orbit coupling rest on a further run, with no atom moved. All the others leave it out.", "The hull is built from a list of measured and predicted phases of these elements, in the same method. Most of those were relaxed by a learned potential and then loosely by DFT, which in a few left the potential's cell as it was.", "In our tests the cohesive energies of 22 transition metals missed by 0.4 eV per atom on average, and a compound carries its elements' errors in proportion.", "A label such as Cs1 counts that element's sites, in the structure's order.", "The formation energy is relative to bcc Cs, hcp Hf, black P (measured enthalpies usually start from red P or else from white P, which lies higher) and orthorhombic S₈.", "Our list of phases has no other structure of this formula, so none was compared.", "The gap in r²SCAN+rVV10 is typically 20 to 30% too narrow, by our tests."], "structure": {"cell": {"a": 9.333, "b": 9.864, "c": 34.042, "beta": 94.36}, "sites": [["Cs", "4a", 0, 0.0998, 0], ["Cs", "4a", 0.0085, 0.3945, 0.2047], ["Cs", "4a", 0.4216, 0.1388, 0.8903], ["Hf", "4a", 0.0631, 0.0855, 0.7903], ["Hf", "4a", 0.4558, 0.2942, 0.0994], ["P", "4a", 0.0288, 0.2447, 0.8744], ["P", "4a", 0.0376, 0.1473, 0.6944], ["P", "4a", 0.0935, 0.2763, 0.515], ["P", "4a", 0.1637, 0.4666, 0.0804], ["P", "4a", 0.2397, 0.1919, 0.3097], ["S", "4a", 0.0228, 0.1825, 0.304], ["S", "4a", 0.0342, 0.0416, 0.8652], ["S", "4a", 0.1038, 0.3209, 0.9252], ["S", "4a", 0.118, 0.3164, 0.8258], ["S", "4a", 0.1332, 0.4924, 0.5189], ["S", "4a", 0.1474, 0.2565, 0.7382], ["S", "4a", 0.1586, 0.1126, 0.648], ["S", "4a", 0.1619, 0.2241, 0.4638], ["S", "4a", 0.1664, 0.2634, 0.0872], ["S", "4a", 0.1904, 0.18, 0.5627], ["S", "4a", 0.2964, 0.3568, 0.2789], ["S", "4a", 0.301, 0.2059, 0.3708], ["S", "4a", 0.3181, 0.0117, 0.2909], ["S", "4a", 0.3616, 0.2536, 0.1697], ["S", "4a", 0.3617, 0.462, 0.5997], ["S", "4a", 0.3829, 0.2465, 0.0248], ["S", "4a", 0.4883, 0.4731, 0.7228], ["S", "4a", 0.4997, 0.0397, 0.1102]], "relaxed_in": "r²SCAN+rVV10", "before_relaxation": {"source": "a measured one from the Crystallography Open Database", "space_group": "Cc", "cell": {"a": 9.317, "b": 9.899, "c": 34.083, "beta": 94.24}, "sites": [["Cs", "4a", 0, 0.0995, 0], ["Cs", "4a", 0.0058, 0.3902, 0.2047], ["Cs", "4a", 0.4169, 0.1446, 0.8914], ["Hf", "4a", 0.0556, 0.0888, 0.791], ["Hf", "4a", 0.4511, 0.2921, 0.1001], ["P", "4a", 0.0214, 0.2485, 0.875], ["P", "4a", 0.0308, 0.1478, 0.6957], ["P", "4a", 0.09, 0.2784, 0.5161], ["P", "4a", 0.1588, 0.4668, 0.0809], ["P", "4a", 0.2351, 0.1871, 0.3106], ["S", "4a", 0.0159, 0.1779, 0.305], ["S", "4a", 0.0277, 0.0478, 0.8664], ["S", "4a", 0.0951, 0.325, 0.9258], ["S", "4a", 0.1113, 0.3196, 0.8265], ["S", "4a", 0.1322, 0.4929, 0.5194], ["S", "4a", 0.14, 0.2591, 0.7388], ["S", "4a", 0.1534, 0.1137, 0.6491], ["S", "4a", 0.1605, 0.2252, 0.4649], ["S", "4a", 0.1619, 0.2629, 0.0875], ["S", "4a", 0.1864, 0.1832, 0.5636], ["S", "4a", 0.2885, 0.3532, 0.2803], ["S", "4a", 0.294, 0.2005, 0.3716], ["S", "4a", 0.3137, 0.0076, 0.2915], ["S", "4a", 0.3576, 0.2505, 0.1705], ["S", "4a", 0.3579, 0.4631, 0.6005], ["S", "4a", 0.3801, 0.246, 0.0249], ["S", "4a", 0.4797, 0.4766, 0.7236], ["S", "4a", 0.4937, 0.0378, 0.1106]]}}, "values": {"formation_energy_eV_per_atom": -0.941, "energy_above_hull_meV_per_atom": 0, "cohesive_energy_eV_per_atom": 4.11, "band_gap_eV": 2.46, "gap_is_direct": false, "least_direct_gap_eV": 2.49, "density_g_per_cm3": 3.16, "volume_Å3_per_atom": 27.9, "magnetic_order": "none", "formation_energy_with_spin_orbit_eV_per_atom": -0.94, "band_gap_with_spin_orbit_eV": 2.46, "least_direct_gap_with_spin_orbit_eV": 2.49, "dimensions_of_bonding": 3, "is_polar": true, "nearest_neighbours_Å": {"P–S": 1.96, "Hf–S": 2.55, "Cs–S": 3.5}, "neighbours": {"Cs1": "11 S at 3.54 to 4.31 Å [1 more S at 4.66 Å]", "Cs2 and Cs3": "10 S at 3.50 to 4.22 Å [more S from 4.35 Å]", "Hf1 and Hf2": "7 S at 2.55 to 2.72 Å [distorted HfS₇ pentagonal bipyramid]", "P1, P2, P3, P4 and P5": "4 S at 1.96 to 2.18 Å", "S1, S2, S6, S14 and S16": "1 P at 2.02 to 2.05 Å, 1 Hf at 2.61 to 2.72 Å (P–S–Hf 85 to 90°) and 2 Cs at 3.61 to 4.22 Å", "S3 and S8": "1 P at 1.96 to 1.97 Å and 3 Cs at 3.50 to 3.78 Å", "S4, S7, S9, S10, S11, S15, S17 and S18": "1 P at 2.02 to 2.04 Å, 1 Hf at 2.55 to 2.72 Å (P–S–Hf 85 to 113°) and 1 Cs at 3.52 to 3.87 Å", "S5": "2 P at 2.13 and 2.17 Å (105° apart) and 2 Cs at 3.65 and 4.25 Å", "S12": "2 P at 2.12 and 2.18 Å (105° apart) and 2 Cs at 3.63 and 3.96 Å", "S13": "1 P at 2.04 Å, 1 Hf at 2.56 Å (P–S–Hf 88°) and 2 Cs at 3.73 and 3.75 Å"}, "shortest_distances_of_other_pairs_Å": {"Cs–P": 3.81}, "lowest_mixture_of_other_formulas": [{"formula": "CsHfP2S8", "space_group": "Cc", "share_of_atoms": 0.429, "formation_energy_eV_per_atom": -0.901, "structure_is_by_analogy": true}, {"formula": "Cs2P2S6", "space_group": "Immm", "share_of_atoms": 0.268, "formation_energy_eV_per_atom": -0.851, "structure_is_from": "the Materials Project"}, {"formula": "HfP2S6", "space_group": "R3", "share_of_atoms": 0.161, "formation_energy_eV_per_atom": -0.785, "structure_is_from": "our own calculations"}, {"formula": "CsHfPS5", "space_group": "P-1", "share_of_atoms": 0.143, "formation_energy_eV_per_atom": -1.218, "structure_is_by_analogy": true}], "energy_above_that_mixture_meV_per_atom": -26}, "measured": ["Measured at 180 K: a = 9.317 Å, b = 9.899 Å, c = 34.083 Å and β = 94.24° (Gutzmann et al., Acta Crystallographica E, 2004; COD 2203260). The relaxed volume is 0.3% smaller. In the measured cell, the relaxed fractional coordinates put every atom within 0.07 Å of its measured place.", "Measured: volume 27.99 Å³/atom (180 K, diffraction)."], "notes_on_the_results": {"notes": ["DFT reaches this structure both by itself and after a learned potential has taken the relaxation's first steps. No distortion of lower symmetry was looked for, except any that an order of spins or orbitals brings, so the crystal may be unstable against one.", "Through its 7 S, each Hf shares edges with 3 P, and a corner with 1 P. Through their 4 S, P1 and P3 each share an edge with 1 Hf, and a corner with 1 P (P–S–P 105°). Through its 4 S, P2 shares edges with 2 Hf. Through their 4 S, P4 and P5 each share an edge with 1 Hf, and corners with 1 Hf and 1 P (P–S–P 105°). That count leaves out Cs.", "The relaxed crystal is itself among the listed phases, one from the Materials Project, and the Materials Project or the COD lists a sample in its space group.", "No moments survive from a start with parallel spins.", "The band gap is indirect, from the zone-boundary point k = (0, 1, 0) to Γ. The least direct gap lies at the zone-boundary point k = (0.5, 0.5, −0.5). Here k is in the reciprocal axes of the conventional cell."], "on_the_method": {"known_error": "On compounds with a large volume per atom in our tests, it missed measured formation enthalpies by 0.06 eV per atom and volumes by 1.7% on average. Its competing phases and elements may have used any of our builds. Put on one zero, their energies agreed within 0.13 meV per atom in nine of ten, but about one magnetic run in fifty ended in another state."}}, "run_times": {"relaxation_and_ground_state": ["The learned potential PET-MAD, first guess at the structure, which DFT may not use (56 atoms): 24 s on 4 vCPUs (AMD EPYC).", "r²SCAN+rVV10 single point, 4 runs (56 atoms): from 16 s (9 k-points) to 45 s (15 k-points, spin-polarised) on 16 vCPUs (AMD EPYC), summing to 2.3 min.", "r²SCAN+rVV10 relaxation, 2 runs (56 atoms): 44 s (9 k-points, 8 steps) and 53 s (15 k-points, 9 steps) on 16 vCPUs (AMD EPYC).", "r²SCAN+rVV10 single point with band energies, 2 runs (56 atoms, 15 k-points): 51 s (bands at 26 k-points) and 91 s (bands at 47 k-points) on 16 vCPUs (AMD EPYC).", "r²SCAN+rVV10+SOC single point with band energies (56 atoms, 9 k-points, bands at 10 k-points): 1.7 min on 16 vCPUs (AMD EPYC).", "Together these used 2.1 vCPU-hours."]}}